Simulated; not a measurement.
{"formula": "RbLiAl2Cl8", "space_group": "R-3", "property": "refractive index and optical absorption", "method": {"name": "r²SCAN+rVV10 by independent particles, moved to HSE06's gap, without excitons, local fields, phonons or spin–orbit coupling", "program": "dft", "known_error": "In our tests on 54 crystals with direct gaps over 1.2 eV, it missed the refractive index measured below the gap by 3% on average, while Abbe numbers were about a quarter too high, and absorption near the edge was often only half the measured."}, "notes": ["The onsets rest on HSE06's gap, which is too narrow in such halides, and leave out excitons, which lower a real edge and so take back part of that error. In our tests on five, that gap lay from 1.5 eV under the measured edge of absorption to 0.3 above it.", "The remaining notes are on the crystal's structure and ground state.", "The gap of a halide in r²SCAN+rVV10 is typically 25 to 35% too narrow, by our tests."], "values": {"refractive_index_at_long_wavelengths": 1.66, "electronic_permittivity": 2.77, "refractive_index_at_589_nm": 1.68, "refractive_index_at_589_nm_by_polarisation": {"across c": 1.69, "along c": 1.68}, "birefringence_at_long_wavelengths": 0.007, "birefringence_at_589_nm": 0.008, "abbe_number": 52, "onset_of_direct_absorption_at_1_per_μm_eV": 7.15, "onset_above_band_gap_eV": 0.13, "onset_of_direct_absorption_at_10_per_μm_eV": 7.87, "direct_absorption_at_589_nm_per_μm": 0, "efficiency_of_an_ideal_solar_cell_0.5_μm_thick_by_direct_absorption_percent": 0.0}, "structure": {"cell": {"a": 6.226, "c": 26.7}, "sites": [["Rb", "3a", 0, 0, 0], ["Li", "3b", 0, 0, 0.5], ["Al", "6c", 0, 0, 0.2474], ["Cl", "6c", 0, 0, 0.3278], ["Cl", "18f", -0.0023, 0.3282, 0.2235]], "relaxed_in": "r²SCAN+rVV10", "starting_structure": "a calculated one from the Alexandria database"}, "ground_state": {"method": "r²SCAN+rVV10", "program": "dft", "energy_above_hull_meV_per_atom": 0, "magnetic_order": "none"}, "notes_on_the_results": {"notes": ["Every transition is moved up by 0.73 eV, which makes the least direct gap 7.08 eV, as in HSE06. The band gap in HSE06 is 7.03 eV, and without phonons nothing is absorbed between the two.", "The transition across r²SCAN+rVV10's least direct gap, at Γ, is allowed: its Kane energy 2|p|²/m is 2.31 eV, as a mean over polarisations (3.5 across c and 0.00 along c). That is summed over the 2 transitions within about 0.03 eV of the lowest. Another strong transition lies only 0.10 eV higher, and isn't counted.", "The polarisations' onsets lie close together: their spread, from where one reaches 1 per μm to where all do, is 0.07 eV.", "Up to 14 eV, the mean ε₂, smoothed by 0.1 eV, has peaks of 4.5 at 9.4 eV and 5.2 at 10.6 eV."]}, "run_times": {"this_property": ["HSE06 single point with band energies (12 atoms, 25 k-points, bands at 6 k-points): 21 s on 16 vCPUs (Intel Xeon).", "r²SCAN+rVV10 single point with independent-particle optics (12 atoms, 81 k-points, 97 bands, k·p interpolation between the k-points): 56 s on 4 vCPUs (Intel Xeon).", "r²SCAN+rVV10 single point with independent-particle optics (12 atoms, 81 k-points, 1 k-point for the optics, 35 empty bands): 37 s on 4 vCPUs (Intel Xeon).", "Together these used 12 vCPU-minutes."]}}